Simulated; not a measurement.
{"formula": "AuInZrS3", "space_group": "Cmcm", "property": "effective masses", "method": {"name": "r²SCAN without spin–orbit coupling or phonons, as the bare bands' conductivity masses, averaged over each edge's carriers at 300 K", "program": "The DFT code and BoltzTraP2 26.3.1"}, "notes": ["A carrier's mass is the harmonic mean over directions.", "The distance to the next band is the least at one k-point, among the states within 0.1 eV of the edge.", "Spin–orbit coupling on its heavy atoms can change the masses markedly.", "Coordinates of k are in the reciprocal axes of the conventional cell."], "caution": "Some of these results are doubtful; see the notes after them.", "values": {"electron_mass_mₑ": 0.29, "electron_masses_by_direction_mₑ": {"along a": 0.18, "along b": 0.38, "along c": 0.52}, "electron_density_of_states_mass_mₑ": 0.98, "effective_density_of_conduction_states_at_300_K_per_cm3": 2.4e+19, "conduction_bottom_at": "near k = (0.4, 1, 0.48)", "distance_to_the_next_conduction_band_eV": 0.0, "hole_mass_mₑ": 0.44, "hole_masses_by_direction_mₑ": {"along c": 0.3, "along b": 0.37, "along a": 1.3}, "hole_density_of_states_mass_mₑ": 0.77, "effective_density_of_valence_states_at_300_K_per_cm3": 1.7e+19, "valence_top_at": "near k = (0.19, 1, 0)", "distance_to_the_next_valence_band_eV": 0.88}, "structure": {"cell": {"a": 3.697, "b": 14.765, "c": 10.046}, "sites": [["Au", "4c", 0, 0.3187, 0.25], ["In", "4c", 0, 0.6782, 0.25], ["Zr", "4a", 0, 0, 0], ["S", "4c", 0, 0.045, 0.25], ["S", "8f", 0, 0.3805, 0.0288]], "relaxed_in": "r²SCAN", "starting_structure": "a calculated one from the Open Quantum Materials Database"}, "ground_state": {"method": "r²SCAN", "program": "dft", "energy_above_hull_meV_per_atom": 105, "magnetic_order": "none"}, "notes_on_the_results": {"notes": ["The gap of these bands, 0.26 eV, is well under HSE06's with spin–orbit coupling, 0.57, so a light band's mass is probably too light.", "The remaining notes are on the crystal's structure and ground state.", "In r²SCAN, a gap as narrow as this crystal's is often half the real one, or less."], "on_the_method": {"known_error": "These bands' gap is far from HSE06's, which our tests don't cover, and a light band's mass can then be off by a factor of two or more."}}, "run_times": {"this_property": ["r²SCAN single point with band energies, 6 runs (12 atoms, 120 k-points): from 8 s (bands at 48 k-points) to 19 s (bands at 320 k-points) on 16 vCPUs (AMD EPYC), summing to 85 s.", "r²SCAN single point with band energies (12 atoms, 120 k-points, bands at 2 k-points): 13 s on 4 vCPUs (AMD EPYC).", "BoltzTraP2, band interpolation and Boltzmann transport (12 atoms, 5 bands, 760 irreducible k-points): 22 s on 4 vCPUs (AMD EPYC).", "Together these used 25 vCPU-minutes."]}}